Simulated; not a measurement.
{"formula": "Pd3CuAu12", "space_group": "P4/mmm", "property": "electric field gradients and quadrupole couplings", "method": {"name": "r²SCAN", "program": "dft", "known_error": "These runs use's own PAW data, which differ from the ground state's."}, "notes": ["The gradients are for atoms at rest. Vzz is the tensor's principal value of largest size. A coupling is the size of eQVzz/h, for the isotope's tabulated quadrupole moment Q (Stone, IAEA, INDC(NDS)-0833, 2021). A site's number counts its element's sites in the structure's order.", "Spin–orbit coupling is left out, which can move the gradients at and beside Au. In our tests it moved some heavy elements' by next to nothing, and Bi's in Bi₂Se₃ by over half."], "caution": "Some of these results are doubtful; see the notes after them.", "values": {"sites": {"Pd1": {"Vzz_1e21_V_per_m2": null}, "Pd2": {"Vzz_1e21_V_per_m2": null}, "Cu": {"Vzz_1e21_V_per_m2": -0.02}, "Au1": {"Vzz_1e21_V_per_m2": 3.26, "asymmetry": 0.0, "Vzz_axis": "along c", "isotope": "197Au", "quadrupole_coupling_size_MHz": 43.1, "highest_NQR_line_MHz": 21.6}, "Au2": {"Vzz_1e21_V_per_m2": -4.5, "asymmetry": 0.0, "Vzz_axis": "along c", "isotope": "197Au", "quadrupole_coupling_size_MHz": 59.6, "highest_NQR_line_MHz": 29.8}, "Au3": {"Vzz_1e21_V_per_m2": 3.57, "asymmetry": 0.0, "Vzz_axis": "along c", "isotope": "197Au", "quadrupole_coupling_size_MHz": 47.2, "highest_NQR_line_MHz": 23.6}, "Au4": {"Vzz_1e21_V_per_m2": 3.06, "asymmetry": 0.17, "Vzz_axis": "at right angles to c", "isotope": "197Au", "quadrupole_coupling_size_MHz": 40.5, "highest_NQR_line_MHz": 20.3}, "Au5": {"Vzz_1e21_V_per_m2": -1.06, "asymmetry": 0.08, "Vzz_axis": "at right angles to c", "isotope": "197Au", "quadrupole_coupling_size_MHz": 14.0, "highest_NQR_line_MHz": 6.99}}}, "structure": {"cell": {"a": 4.061, "c": 16.161}, "sites": [["Pd", "1a", 0, 0, 0], ["Pd", "2g", 0, 0, 0.2524], ["Cu", "1b", 0, 0, 0.5], ["Au", "1c", 0.5, 0.5, 0], ["Au", "1d", 0.5, 0.5, 0.5], ["Au", "2h", 0.5, 0.5, 0.2525], ["Au", "4i", 0, 0.5, 0.1262], ["Au", "4i", 0, 0.5, 0.3788]], "relaxed_in": "r²SCAN", "starting_structure": "a calculated one from the Alexandria database"}, "ground_state": {"method": "r²SCAN", "program": "dft", "energy_above_hull_meV_per_atom": 9, "magnetic_order": "none"}, "notes_on_the_results": {"notes": ["In 10²¹ V/m², Vzz comes out as −0.03 (asymmetry 0.00) at Pd1 and +0.1 (asymmetry 0.00) at Pd2. That isn't given as a value, since it changes much with the k-points.", "At Au4, a coarser mesh of k-points changes the gradient by 11%.", "At Au5, a coarser mesh of k-points changes the gradient by 11%.", "By Löwdin's projections in the DFT code, Au1's d orbitals hold 9.76 electrons, and dxy + dx²−y² − (dxz + dyz)/2 − dz² is +0.01, with z along the axis of Vzz; Au2's d orbitals hold 9.76 electrons, and dxy + dx²−y² − (dxz + dyz)/2 − dz² is +0.01, with z along the axis of Vzz; Au3's d orbitals hold 9.76 electrons, and dxy + dx²−y² − (dxz + dyz)/2 − dz² is +0.01, with z along the axis of Vzz. These counts move charge from anions to cations, so they compare only between sites with like neighbours, and to about 0.03 electron. A positive imbalance makes Vzz more positive, but uneven p orbitals, which aren't counted, often outweigh it.", "The gradient at Au1, Au2, Au3, Au4 and Au5 is less sure than the known error says. Those of linear gold(I) were 11 to 38% too small, and those of square-planar gold(III) up to 1.9 mm/s off, most of all where the measured one is near zero.", "At Cu, a coarser mesh of k-points may change the gradient by up to a quarter, or by 0.04 × 10²¹ V/m² where it is small.", "At Cu the asymmetry comes out as 0.00, and 63Cu's coupling and highest NQR line as 0.118 and 0.059 MHz. Only Vzz is given as a value, and it shows only that the gradient is near zero, since in a metal so small a one may be mostly the k-mesh's noise."]}, "run_times": {"this_property": ["r²SCAN single point with electric field gradients (16 atoms, 726 k-points): 3.1 min on 4 vCPUs (Intel Xeon).", "r²SCAN single point with electric field gradients on a coarser k-mesh as a check (16 atoms, 324 k-points): 1.8 min on 4 vCPUs (Intel Xeon).", "r²SCAN single point (16 atoms, 768 k-points): 30 s on 16 vCPUs (AMD EPYC).", "Together these used 28 vCPU-minutes."]}}